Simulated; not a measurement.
{"formula": "PdCu5Si2", "space_group": "Immm", "property": "Bader charges", "method": {"name": "r²SCAN, with Bader's analysis of the density", "program": "our DFT code", "known_error": "In our tests on over 100 crystals, our DFT code's and VASP's mean charges of an element differed by 0.01 e in the median, and by about 0.3 e at most, in perchlorates, where our DFT code's match a calculation with all the electrons."}, "notes": ["Sites are numbered by element in the order of the structure's list, and are given only where an element's atoms differ by 0.05 e or more.", "A Bader charge is not an oxidation state: in a salt it's usually smaller, and in an alloy it also counts how the atoms share the space.", "Our own script averages the atoms' charges, and gives any maximum of the density on a bond between two like atoms of a non-metal or metalloid to those atoms.", "Electrons between the atoms, as in an electride, count as an atom's unless the density has a maximum there."], "structure": {"cell": {"a": 2.707, "b": 7.883, "c": 9.189}, "sites": [["Pd", "2a", 0, 0, 0], ["Cu", "2d", 0.5, 0, 0.5], ["Cu", "8l", 0, 0.221, 0.3647], ["Si", "4j", 0.5, 0, 0.2367]], "relaxed_in": "r²SCAN", "starting_structure": "a calculated one from the Alexandria database"}, "values": {"mean_charges_e": {"Pd": -0.39, "Cu": 0.01, "Si": 0.18}, "charges_of_unlike_sites_e": {"Cu1": -0.05, "Cu2": 0.02}, "mean_basin_volumes_Å3": {"Pd": 15.9, "Cu": 11.5, "Si": 12.4}}, "ground_state": {"method": "r²SCAN", "program": "our DFT code", "energy_above_hull_meV_per_atom": 79, "magnetic_order": "none"}, "run_times": {"this_property": ["Our DFT code, r²SCAN single point with Bader charges (8 atoms, 864 k-points): 35 s on 4 vCPUs (AMD EPYC)."]}}